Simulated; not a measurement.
{"formula": "Ca2InAlSe5", "space_group": "Cmc2_1", "property": "band gap under pressure", "method": {"name": "r²SCAN+rVV10, from cells of slightly less and more volume with the shape and atoms relaxed, at 0 K", "program": "dft", "known_error": "In our tests of r²SCAN on nine mostly stiff crystals without moments, the gap's dE/d ln V was on average 1.0 eV from the measured one and its dE/dP 7 meV per GPa, though a soft crystal's error per GPa can be many times that."}, "notes": ["The remaining notes are on the crystal's structure and ground state.", "The gap in r²SCAN+rVV10 is typically 20 to 30% too narrow, by our tests."], "caution": "Some of these results are doubtful; see the notes after them.", "values": {"gap_slope_with_pressure_meV_per_GPa": 19.4, "gap_slope_with_log_volume_eV": -0.87, "least_direct_gap_slope_with_log_volume_eV": -2.23, "hydrostatic_bulk_modulus_GPa": 45.2}, "structure": {"cell": {"a": 3.936, "b": 17.817, "c": 12.493}, "sites": [["Ca", "4a", 0, 0.1085, 0], ["Ca", "4a", 0, 0.1259, 0.3525], ["In", "4a", 0, 0.2141, 0.6382], ["Al", "4a", 0, 0.4402, 0.2378], ["Se", "4a", 0, 0.0447, 0.628], ["Se", "4a", 0, 0.2821, 0.9887], ["Se", "4a", 0, 0.3114, 0.2929], ["Se", "4a", 0, 0.3608, 0.6705], ["Se", "4a", 0, 0.5026, 0.4018]], "relaxed_in": "r²SCAN+rVV10", "starting_structure": "a calculated one from the Alexandria database"}, "ground_state": {"method": "r²SCAN+rVV10", "program": "dft", "energy_above_hull_meV_per_atom": 36, "band_gap_eV": 1.76, "magnetic_order": "none"}, "notes_on_the_results": {"notes": ["With 2% less and more volume (steps of 0.02 in ln V), and the shape and atoms relaxed, the pressure changes by +0.97 and −0.84 GPa, which is a bulk modulus of 45.2 GPa. Each 1% of volume changes a by 0.21%, b by 0.37% and c by 0.42%.", "The r²SCAN+rVV10 gap changes by +15 meV when squeezed and by −20 meV when stretched, so dE/d ln V is −0.87 eV and dE/dP is 19.4 meV per GPa.", "The least direct gap changes by +46 meV when squeezed and by −43 meV when stretched, so its dE/d ln V is −2.23 eV and its dE/dP is 49.3 meV per GPa.", "A slope of under 1 eV in the volume is within the method's error, so even its sign is unsure."]}, "run_times": {"this_property": ["r²SCAN+rVV10 relaxation in a fixed cell, 8 runs (18 atoms, 120 k-points): from 20 s (4 steps) to 83 s (7 steps) on 16 vCPUs, summing to 6.0 min.", "r²SCAN+rVV10 single point with band energies, 3 runs (18 atoms, 24 k-points): from 12 s to 25 s (both of those: bands at 58 k-points) on 16 vCPUs, summing to 56 s.", "Together these used 1.9 vCPU-hours."]}}